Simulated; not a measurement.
{"formula": "ScPt3Si2", "space_group": "C2/m", "property": "Bader charges", "method": {"name": "r²SCAN, with Bader's analysis of the density", "program": "our DFT code", "known_error": "In our tests on over 100 crystals, our DFT code's and VASP's mean charges of an element differed by 0.01 e in the median, and by about 0.3 e at most, in perchlorates, where our DFT code's match a calculation with all the electrons."}, "notes": ["Sites are numbered by element in the order of the structure's list, and are given only where an element's atoms differ by 0.05 e or more.", "A Bader charge is not an oxidation state: in a salt it's usually smaller, and in an alloy it also counts how the atoms share the space.", "Our own script averages the atoms' charges, and gives any maximum of the density on a bond between two like atoms of a non-metal or metalloid to those atoms.", "Electrons between the atoms, as in an electride, count as an atom's unless the density has a maximum there.", "The values leave out spin–orbit coupling."], "structure": {"cell": {"a": 16.068, "b": 3.864, "c": 9.732, "beta": 107.45}, "sites": [["Sc", "2a", 0, 0, 0], ["Sc", "4i", 0.151, 0, 0.6867], ["Pt", "2d", 0, 0.5, 0.5], ["Pt", "4i", 0.0355, 0, 0.322], ["Pt", "4i", 0.225, 0, 0.3841], ["Pt", "4i", 0.3226, 0, 0.0474], ["Pt", "4i", 0.3888, 0, 0.816], ["Si", "4i", 0.1978, 0, 0.1306], ["Si", "4i", 0.3621, 0, 0.5513], ["Si", "4i", 0.4568, 0, 0.2198]], "relaxed_in": "r²SCAN", "starting_structure": "a calculated one from the Alexandria database"}, "values": {"mean_charges_e": {"Sc": 1.72, "Pt": -1.34, "Si": 1.14}, "charges_of_unlike_sites_e": {"Pt1": -1.15, "Pt2": -1.32, "Pt3": -1.45, "Pt4": -1.55, "Pt5": -1.11, "Si1": 1.15, "Si2": 1.07, "Si3": 1.21}, "mean_basin_volumes_Å3": {"Sc": 11.1, "Pt": 21.3, "Si": 10.5}}, "ground_state": {"method": "r²SCAN", "program": "our DFT code", "energy_above_hull_meV_per_atom": 52, "magnetic_order": "none"}, "run_times": {"this_property": ["Our DFT code, r²SCAN single point with Bader charges (18 atoms, 375 k-points): 39 s on 16 vCPUs (AMD EPYC)."]}}